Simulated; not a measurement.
{"formula": "Ag2ZnF8", "space_group": "P4/mcc", "property": "electric field gradients and quadrupole couplings", "method": {"name": "r²SCAN", "program": "dft", "known_error": "In our tests on 74 crystals, 83 quadrupole couplings of various elements lay typically 10% from the measured ones, and within 25% four times in five, though small ones can be far off."}, "notes": ["The gradients are for atoms at rest. Vzz is the tensor's principal value of largest size. A coupling is the size of eQVzz/h, for the isotope's tabulated quadrupole moment Q (Stone, IAEA, INDC(NDS)-0833, 2021).", "The remaining notes are on the crystal's structure and ground state.", "In our tests on oxides and fluorides of Cu or Ag that is beyond divalent, the gap in r²SCAN was typically 45 to 65% narrower than HSE06's, which may itself be too wide."], "structure": {"cell": {"a": 5.458, "c": 9.87}, "sites": [["Zn", "2a", 0, 0, 0.25], ["Ag", "4e", 0, 0.5, 0], ["F", "16n", 0.1559, 0.2953, 0.1341]], "relaxed_in": "r²SCAN", "starting_structure": "a guess, made by putting other elements into a known structure and scaling its cell"}, "values": {"sites": {"Zn": {"Vzz_1e21_V_per_m2": 0.89, "asymmetry": 0.0, "Vzz_axis": "along c", "isotope": "67Zn", "quadrupole_coupling_size_MHz": 2.63, "highest_NQR_line_MHz": 0.788}, "Ag": {"Vzz_1e21_V_per_m2": -21.8, "asymmetry": 0.13}, "F": {"Vzz_1e21_V_per_m2": 20.8, "asymmetry": 0.23}}}, "ground_state": {"method": "r²SCAN", "program": "dft", "energy_above_hull_meV_per_atom": 28, "magnetic_order": "none"}, "notes_on_the_results": {"notes": ["The remaining notes are on the crystal's structure and ground state.", "The crystal lies 28 meV per atom above another structure of this formula, one built by analogy with a form of ZnAu₂F₈, in space group P2_1/c."]}, "run_times": {"this_property": ["r²SCAN single point with electric field gradients (22 atoms, 128 k-points): 14 s on 4 vCPUs (AMD EPYC)."]}}